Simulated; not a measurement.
{"formula": "ZnMn2O6", "space_group": "P-31m", "property": "lattice thermal conductivity", "of": {"temperature_K": 600}, "method": {"name": "the phonons' Boltzmann equation with three-phonon, four-phonon and isotope scattering but none by electrons or spins, and wave-like tunnelling between branches, on forces from r²SCAN+U", "program": "The DFT code, phono3py 4.13 and FourPhonon 1.3, with our own scripts for the force constants", "known_error": "In our test on six metals, against the lattice's part in published calculations that have the electrons' scattering, three came within 15% and three were about 2 to 4 times too high, and four carbides and nitrides that we checked for their high values were 4 to 9 times too high."}, "notes": ["The crystal is taken as perfectly ordered, and any mixing of its elements on one kind of site, as in a solid solution, would usually lower the conductivity, and greatly if their masses differ widely.", "The conductivity is a mean over directions, for the perfect lattice as it is at 0 K, whether or not that survives to this temperature.", "The force constants were fitted to the forces in 100 randomly displaced supercells, without the long-range forces of Born charges, which need a gap.", "The forces are those of the ferromagnetic state that was calculated, at 0 K. Heat that the spins carry is left out, and so is their scattering of phonons. That scattering would lower the lattice's part, above all where the spins are disordered.", "The strongest bonds set the cubic forces' share, which says little of a loosely held atom.", "The carriers' medians are weighted by the heat that each mode carries, and that of the free path needn't be the product of the other two. These medians follow whichever modes still carry the heat, so more scattering can raise them.", "The carriers' speed along a direction is only its part that way, and the figures that name no direction are of the mean.", "Branches are counted from the lowest at each wavevector.", "The phonons' mesh has 1,331 wavevectors, and a listed mode's share of the heat is that of all its equivalent wavevectors together. The modes nearest Γ also stand for the longer waves that the mesh misses, so their shares, and those of the lowest frequencies, depend on the mesh.", "Tunnelling between branches is in the conductivity, and is left out of the shares of the heat and of the medians.", "The heat capacity and the diffusivity too are the vibrations' alone.", "The supercells' electrons are smeared by 0.2 eV, which weakens any anomaly that comes from the Fermi surface.", "Wavevectors q are in the reciprocal axes of the conventional cell.", "The remaining notes are on the crystal's structure and ground state.", "r²SCAN+U can choose the wrong magnetic order, or give one to a crystal that really has none."], "caution": "Some of these results are doubtful; see the notes after them.", "structure": {"cell": {"a": 4.905, "c": 4.216}, "sites": [["Zn", "1a", 0, 0, 0], ["Mn", "2d", "1/3", "2/3", 0.5], ["O", "6k", 0.3574, 0, 0.2599]], "relaxed_in": "r²SCAN+U (U = 1.7 eV on Mn)", "starting_structure": "a calculated one from the Open Quantum Materials Database"}, "values": {"conductivity_W_per_m_K": 3.4, "conductivity_by_axis_W_per_m_K": {"a": 4.1, "b": 4.1, "c": 2.0}, "isotopically_pure_conductivity_W_per_m_K": 3.4, "conductivity_in_100_nm_grains_W_per_m_K": 2.9, "conductivity_by_axis_within_one_100_nm_grain_W_per_m_K": {"a": 3.4, "b": 3.4, "c": 1.8}, "frequency_below_which_heat_is_carried_in_100_nm_grains_cm-1": {"50%": 100, "90%": 326}, "percent_of_heat_by_the_lowest_three_branches_in_100_nm_grains": 69, "lattice_thermal_diffusivity_mm2_per_s": 0.87, "isochoric_heat_capacity_MJ_per_m3_K": 3.94, "heat_carriers": {"median_free_path_nm": 7.2, "median_speed_km_per_s": 3.4, "median_lifetime_ps": 2.1, "percent_of_heat_capacity_that_carries_half_the_heat": 1.0}, "heat_carriers_along_the_best_direction": {"median_speed_km_per_s": 2.8, "median_lifetime_ps": 2.3, "percent_of_heat_capacity_that_carries_half_the_heat": 0.56}, "heat_carriers_along_the_worst_direction": {"median_speed_km_per_s": 1.8, "median_lifetime_ps": 1.5, "percent_of_heat_capacity_that_carries_half_the_heat": 1.1}, "frequency_below_which_heat_is_carried_cm-1": {"50%": 91, "90%": 298}, "percent_of_heat_by_frequency_cm-1": {"0 to 50": 16, "50 to 100": 43, "100 to 150": 18, "150 to 200": 6, "200 to 250": 5, "250 to 300": 2, "300 to 350": 3, "350 to 400": 2, "over 400": 5}, "percent_of_heat_by_branch": {"1": 15, "2": 32, "3": 28, "4": 2, "5": 1, "6": 3, "7 to 27": 18}, "modes_that_carry_the_most_heat": [{"branch": 3, "at": "q = (1/11, 0, 0)", "equivalent_wavevectors": 6, "frequency_cm-1": 54, "speed_km_per_s": 7.4, "lifetime_ps": 14, "percent_of_heat": 9.8}, {"branch": 2, "at": "q = (1/11, 0, 0)", "equivalent_wavevectors": 6, "frequency_cm-1": 30, "speed_km_per_s": 4.2, "lifetime_ps": 33, "percent_of_heat": 7.3}, {"branch": 3, "at": "q = (1/11, 0, 1/11)", "equivalent_wavevectors": 12, "frequency_cm-1": 65, "speed_km_per_s": 6.5, "lifetime_ps": 3.7, "percent_of_heat": 3.6}, {"branch": 3, "at": "q = (0, 0, 1/11)", "equivalent_wavevectors": 2, "frequency_cm-1": 43, "speed_km_per_s": 5.8, "lifetime_ps": 18, "percent_of_heat": 2.8}, {"branch": 3, "at": "q = (1/11, 1/11, 0)", "equivalent_wavevectors": 6, "frequency_cm-1": 91, "speed_km_per_s": 6.8, "lifetime_ps": 5.2, "percent_of_heat": 2.3}, {"branch": 2, "at": "q = (1/11, 0, 1/11)", "equivalent_wavevectors": 12, "frequency_cm-1": 35, "speed_km_per_s": 3.5, "lifetime_ps": 7.6, "percent_of_heat": 2.1}, {"branch": 1, "at": "q = (1/11, 0, 1/11)", "equivalent_wavevectors": 12, "frequency_cm-1": 32, "speed_km_per_s": 4.1, "lifetime_ps": 3.8, "percent_of_heat": 1.5}, {"branch": 3, "at": "q = (2/11, 0, 1/11)", "equivalent_wavevectors": 12, "frequency_cm-1": 109, "speed_km_per_s": 6.3, "lifetime_ps": 2.1, "percent_of_heat": 1.4}], "heat_capacity_weighted_anharmonic_linewidth_percent_of_frequency": 5.1, "cubic_forces_at_classical_thermal_displacements_percent_of_harmonic": 23, "four_phonon_percent_of_heat_carrying_phonons_scattering": 13, "tunnelling_percent_of_conductivity": 15}, "ground_state": {"method": "r²SCAN+U", "program": "dft", "energy_above_hull_meV_per_atom": 182, "magnetic_order": "ferromagnetic"}, "notes_on_the_results": {"notes": ["In r²SCAN+U the crystal has no gap, or one of under 0.1 eV. Heat that electrons carry, which is most of a good metal's, is left out, and so is their scattering of phonons. In our test, InAs, InSb and black phosphorus, whose calculated gaps are under 0.1 eV, came within 13% of their measured conductivities. Cu, TiC and θ-TaN came within 15% of the lattice's part in published calculations that have that scattering, but W was 4 times as high. Al was about 2 to 3.5 times as high as published even without it. TiN, HfN, TaC and NbC, which were checked for their high values, were 4 to 9 times as high as published lattice parts.", "The conductivity would be 13% higher without four-phonon scattering, and unchanged in the relaxation-time approximation.", "Our own correction for the longest sound waves, which phono3py's mesh samples poorly, gives 10% of the conductivity.", "The grains' walls are taken to scatter every phonon. The conductivity in grains includes 0.50 W/(m K) of tunnelling, which was calculated again with the walls' scattering added to the modes' widths. The values by axis within one grain include tunnelling.", "Tunnelling isn't calculated again for the mean values without four-phonon scattering and with one isotope of each element, but is held at 0.50 W/(m K).", "By the fitted force constants, the lowest optical mode at Γ is 142 cm⁻¹, moving the atoms mostly along c, with 70% of its kinetic energy on Zn and 23% on O; and the lowest mode of the waves that double the cell, at L, is 66 cm⁻¹, with 38% of its kinetic energy on O, 38% on Mn and 24% on Zn. A mode can be low because its atoms are heavy, so these shares needn't show which atom is held most loosely.", "At 600 K its phonons are strongly damped. Heat then also shifts their frequencies, which is left out, and can change the value by a third or more.", "A separate calculation of its harmonic spectrum, by frozen waves, found no imaginary mode at its own wavevectors.", "The remaining notes are on the crystal's structure and ground state.", "The crystal comes out as a metal with its U, which suits insulators: a U favours moments, and an order of charges or orbitals that would open a gap can be missed."]}, "run_times": {"this_property": ["Drawing of randomly displaced supercells: 1 s on 4 vCPUs (AMD EPYC).", "r²SCAN+U single point, 104 runs (spin-polarised): from 18 s (27 atoms, 60 k-points) to 1.8 min (45 atoms, 112 k-points) on 16 vCPUs, summing to 72 min.", "phono3py and FourPhonon, phonon Boltzmann transport with three-phonon scattering and randomly sampled four-phonon processes, after a fit of force constants to given forces (9 atoms, 1,331 three-phonon q-points): 6.2 min on 16 vCPUs (AMD EPYC).", "Together these used 21 vCPU-hours."]}}